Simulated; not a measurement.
{"material": "AlN with Y on 8.33% of the cation sites, with the dopants filling adjacent basal planes in turn, stress-free", "wanted": "its permittivity, stiffness and piezoelectric constants", "series": ["AlN with 4 Y on cation sites, in a cell of 48 formula units, stress-free: the dopants' arrangement changes", "AlN with 4 X on cation sites, in a cell of 48 formula units, with the dopants filling adjacent basal planes in turn, stress-free: the element X changes", "AlN with n Y on cation sites, in a cell of 48 formula units, with the dopants filling adjacent basal planes in turn, stress-free: the number n changes"], "method": "Plane-wave PAW DFT in our DFT code, at 0 K, in a neutral periodic cell of 48 formula units, Al44Y4N48, with a smooth cutoff centred at 570 eV (510 in HSE06). Structures were searched with the learned potential PET-MAD, and relaxed on the forces of r²SCAN+rVV10. The cell's a and c are relaxed, and it keeps its hexagonal shape. Values in r²SCAN, PBEsol, LDA and HSE06 are each relaxed again in that functional, on its own lattice. Gaps are between the last filled and the first empty level on four k-points that include Γ, after a search for lower electronic states. Optical permittivities and Born charges are by perturbation theory, on k-points that our DFT code refines. The ions' harmonic response, the stiffness and the Berry phases are by finite differences on the k-point (¼, ¼, ¼), and in HSE06 on those four points.", "definitions": "Permittivities are relative and at fixed strain, stiffnesses are at fixed field, and piezoelectric constants are the proper ones. All are those of one domain, with no part from moving walls, hopping defects or a change of phase. Axis 3 is c, from a cation to the anion that it bonds along c, and the tensors are averaged about it. d33f = e33/C33 and e31f = e31 − e33·C13/C33 are a clamped film's, kt² = e33²/(e33² + ε₀·ε33·C33), and the sound speed is the longitudinal one at open circuit. The effective polar frequency is that at which one vibration with all the Born charges' strength would give the ions' part of the permittivity. The shifts are means along axis 3, for a field or a strain along it, and linearity is tested only there. Coordinations are Hoppe's effective ones.", "known_errors": ["Mean errors of r²SCAN+rVV10 against measurements at room temperature, with marks that were set beforehand: undoped wurtzites' stiffness, 5% on 15 values (mark 10%); undoped wurtzites' piezoelectric constants, 17% on 6 values (mark 20%); undoped wurtzites' static permittivity, 8% on 5 values (mark 15%); AlScN's stiffness, 5% on 14 values (mark 10%) and 8% on 6 changes with doping (mark 50%); AlScN's piezoelectric constants e, 10% on 11 values (mark 20%) and 22% on 2 changes with doping (mark 50%); AlScN's piezoelectric constants d, 13% on 7 values (mark 30%); d33 in wurtzite alloys other than AlScN, 57% on 4 values (mark 30%), which misses; their gain in d33, 37% on 6 changes with doping (mark 50%); AlN alloys' coupling, 36% on 7 values (mark 30%) and 65% on 2 changes with doping (mark 50%), which misses; AlN alloys' sound speed, 6% on 5 values (mark 7%) and 20% on 3 changes with doping (mark 50%); AlN alloys' static permittivity, 19% on 8 values (mark 20%); wurtzites' optical permittivity, 12% on 11 values (mark 10%) and 37% on 5 changes with doping (mark 50%), which misses.", "For AlN and its alloys alone, the sizes were off by these amounts: static permittivity −35 to +15% (9 values); constants e −13 to +24% (14 values); constants d −22 to +28% (9 values); coupling −4 to +94% (7 values); stiffness −16 to +14% (19 values); optical permittivity −6 to −3% (3 values).", "Most alloys' measured values are films' or resonators', and laboratories differ by up to about half, so that error may not all be the method's. Strained films, GaN's piezoelectric constants and hosts other than AlN, GaN and ZnO weren't checked against measurements.", "Against denser k-meshes, in three alloys, the semilocal permittivities, stiffnesses and e33 moved by 0.2% at most, and the shears' e by under 2%.", "In 8 polar cells VASP, along our DFT code's patterns of shifts, differed on average by 12.6% in the ions' part of ε33, 1.2% in e33 and 0.3% in C33.", "In 12 nitride alloys, the standard deviation between two or three quasi-random arrangements was 0 to 8% in e33, 1 to 12% in d33f and 0 to 5% in ε33."], "phases": {"wurtzite": {"static_permittivity_33": {"r²SCAN+rVV10": 9.79, "r²SCAN": 9.81, "PBEsol": 10.47, "LDA": 10.21, "HSE06": 9.75}, "static_permittivity_11": {"r²SCAN+rVV10": 8.58, "r²SCAN": 8.6, "PBEsol": 9.11, "LDA": 8.92, "HSE06": 8.48}, "optical_permittivity_33": {"r²SCAN+rVV10": 4.6, "r²SCAN": 4.58, "PBEsol": 5.02, "LDA": 4.93, "HSE06": 4.49}, "optical_permittivity_11": {"r²SCAN+rVV10": 4.53, "r²SCAN": 4.51, "PBEsol": 4.93, "LDA": 4.85, "HSE06": 4.4}, "e33_C_per_m2": {"r²SCAN+rVV10": 1.55, "r²SCAN": 1.5, "PBEsol": 1.63, "LDA": 1.7, "HSE06": 1.57}, "e31_C_per_m2": {"r²SCAN+rVV10": -0.57, "r²SCAN": -0.55, "PBEsol": -0.6, "LDA": -0.62, "HSE06": -0.57}, "e15_C_per_m2": {"r²SCAN+rVV10": -0.41, "r²SCAN": -0.39, "PBEsol": -0.42, "LDA": -0.44, "HSE06": -0.4}, "d33_pm_per_V": {"r²SCAN+rVV10": 6.5, "r²SCAN": 6.3, "PBEsol": 7.7, "LDA": 7.7, "HSE06": 6.7}, "d31_pm_per_V": {"r²SCAN+rVV10": -2.7, "r²SCAN": -2.6, "PBEsol": -3.2, "LDA": -3.2, "HSE06": -2.8}, "d15_pm_per_V": {"r²SCAN+rVV10": -4.2, "r²SCAN": -4.0, "PBEsol": -4.7, "LDA": -4.7, "HSE06": -4.1}, "d33f_pm_per_V": {"r²SCAN+rVV10": 4.67, "r²SCAN": 4.53, "PBEsol": 5.33, "LDA": 5.3, "HSE06": 4.78}, "e31f_C_per_m2": {"r²SCAN+rVV10": -1.11, "r²SCAN": -1.06, "PBEsol": -1.21, "LDA": -1.26, "HSE06": -1.13}, "thickness_coupling_kt2_percent": {"r²SCAN+rVV10": 7.7, "r²SCAN": 7.3, "PBEsol": 8.6, "LDA": 9.0, "HSE06": 8.0}, "C33_GPa": {"r²SCAN+rVV10": 332, "r²SCAN": 332, "PBEsol": 306, "LDA": 320, "HSE06": 329}, "C11_GPa": {"r²SCAN+rVV10": 356, "r²SCAN": 355, "PBEsol": 332, "LDA": 348, "HSE06": 356}, "C12_GPa": {"r²SCAN+rVV10": 134, "r²SCAN": 131, "PBEsol": 130, "LDA": 137, "HSE06": 134}, "C13_GPa": {"r²SCAN+rVV10": 115, "r²SCAN": 113, "PBEsol": 114, "LDA": 120, "HSE06": 116}, "C44_GPa": {"r²SCAN+rVV10": 97, "r²SCAN": 98, "PBEsol": 90, "LDA": 93, "HSE06": 99}, "sound_speed_along_c_km_per_s": {"r²SCAN+rVV10": 10.13, "r²SCAN": 10.12, "PBEsol": 9.79, "LDA": 9.92, "HSE06": 10.09}, "gap_eV": {"r²SCAN+rVV10": 3.79, "r²SCAN": 3.82, "PBEsol": 3.23, "LDA": 3.35, "HSE06": 4.61}, "lattice_constants_A": {"r²SCAN+rVV10": [3.159, 5.052], "r²SCAN": [3.163, 5.06], "PBEsol": [3.167, 5.056], "LDA": [3.142, 5.017], "HSE06": [3.16, 5.046]}, "what_explains_them_in_r²SCAN+rVV10": {"c_over_a": 1.599, "mean_u": 0.3821, "least_and_most_buckling_of_a_column_A": [0.43, 0.66], "volume_per_cation_site_A3": 21.83, "density_g_per_cm3": 3.511, "by_element": {"Al": {"coordination": 4.0, "bond_A": 1.902, "bader_charge_e": 2.5, "born_charge_11_33_e": [2.56, 2.71], "shift_against_N_pm_per_MV_per_cm": 0.22, "shift_against_N_pm_per_percent_of_strain": 0.88}, "Y": {"coordination": 3.9, "bond_A": 2.154, "bader_charge_e": 1.92, "born_charge_11_33_e": [3.25, 3.01], "shift_against_N_pm_per_MV_per_cm": 0.28, "shift_against_N_pm_per_percent_of_strain": 2.21}, "N": {"coordination": 3.8, "bond_A": 1.909, "bader_charge_e": -2.45, "born_charge_11_33_e": [-2.62, -2.73]}}, "largest_shear_stress_that_the_held_shape_leaves_GPa": 0.2, "effective_polar_frequency_11_33_per_cm": [634, 587], "ions'_part_of_the_permittivity_33": {"linear": 5.19, "between fields of ±1 MV/cm": 5.18}, "with_the_ions_clamped": {"e33_C_per_m2": -0.47, "C33_GPa": 437}, "ions'_part_of_e33_C_per_m2": {"linear": 2.02, "between strains of ±0.5%": 2.02}}}}, "changes": {"from": "AlN with Y on 8.33% of the cation sites, stress-free", "the wurtzite phase's static permittivity along c": {"r²SCAN+rVV10": -0.47, "r²SCAN": -0.48, "PBEsol": -0.49, "LDA": -0.48, "HSE06": -0.49, "methods_agree_on_the_sign": "yes"}, "the wurtzite phase's e33, in C/m²": {"r²SCAN+rVV10": -0.16, "r²SCAN": -0.16, "PBEsol": -0.17, "LDA": -0.17, "HSE06": -0.17, "methods_agree_on_the_sign": "yes"}, "the wurtzite phase's d33 with its plane clamped, in pm/V": {"r²SCAN+rVV10": -0.53, "r²SCAN": -0.52, "PBEsol": -0.66, "LDA": -0.64, "HSE06": -0.57, "methods_agree_on_the_sign": "yes"}, "the wurtzite phase's thickness coupling kt², in %": {"r²SCAN+rVV10": -1.2, "r²SCAN": -1.1, "PBEsol": -1.4, "LDA": -1.5, "HSE06": -1.3, "methods_agree_on_the_sign": "yes"}, "the wurtzite phase's C33, in GPa": {"r²SCAN+rVV10": 3, "r²SCAN": 4, "PBEsol": 5, "LDA": 5, "HSE06": 4, "methods_agree_on_the_sign": "yes"}}, "r²SCAN+rVV10_structure_of_the_wurtzite_phase": {"cell_A": [[9.476, 0.0, 0.0], [0.0, 10.942, 0.0], [0.0, 0.0, 10.104]], "fractional_positions": {"Al": "0.9998 0.0047 0.9967; 0.1611 0.2570 0.9979; 0.0000 0.1668 0.2482; 0.1668 0.4169 0.2484; 0.9983 0.0029 0.5011; 0.1628 0.2523 0.5005; 0.9995 0.1688 0.7497; 0.1651 0.4171 0.7491; 0.9938 0.4943 0.9992; 0.9981 0.6643 0.2575; 0.1644 0.9166 0.2660; 0.9992 0.4972 0.4987; 0.1653 0.7477 0.5018; 0.9933 0.6608 0.7428; 0.1635 0.9208 0.7382; 0.3316 0.1687 0.2672; 0.5001 0.4198 0.2590; 0.3334 0.0004 0.5015; 0.5012 0.2530 0.5016; 0.3300 0.1723 0.7386; 0.5012 0.4231 0.7432; 0.3339 0.5024 0.9972; 0.5013 0.7406 0.9970; 0.3339 0.6662 0.2559; 0.4998 0.9143 0.2663; 0.3312 0.4995 0.5006; 0.5013 0.7454 0.5007; 0.3361 0.6637 0.7458; 0.4996 0.9104 0.7391; 0.8373 0.2522 0.9989; 0.6680 0.1661 0.2661; 0.8320 0.4159 0.2488; 0.6694 0.9976 0.5026; 0.8365 0.2517 0.5001; 0.6724 0.1680 0.7388; 0.8334 0.4160 0.7491; 0.6702 0.5061 0.9974; 0.8341 0.7420 0.9974; 0.6666 0.6665 0.2483; 0.8362 0.9146 0.2575; 0.6694 0.5015 0.4997; 0.8323 0.7481 0.4996; 0.6674 0.6663 0.7496; 0.8402 0.9124 0.7442", "Y": "0.1557 0.7486 0.9938; 0.3316 0.0062 0.0011; 0.5061 0.2620 0.9999; 0.6756 0.9903 0.9973", "N": "0.0008 0.9991 0.1905; 0.1684 0.2495 0.1902; 0.9999 0.1673 0.4369; 0.1662 0.4169 0.4374; 0.9973 0.0050 0.6860; 0.1613 0.2532 0.6867; 0.9992 0.1708 0.9417; 0.1639 0.4217 0.9409; 0.9990 0.4996 0.1902; 0.1655 0.7505 0.2152; 0.9979 0.6638 0.4452; 0.1636 0.9165 0.4529; 0.9993 0.4962 0.6864; 0.1646 0.7479 0.6948; 0.9753 0.6467 0.9272; 0.1503 0.9313 0.9199; 0.3327 0.0003 0.2239; 0.5001 0.2499 0.2214; 0.3311 0.1696 0.4535; 0.5007 0.4208 0.4462; 0.3348 0.0017 0.6901; 0.5024 0.2538 0.6915; 0.3160 0.1871 0.9209; 0.5034 0.4435 0.9282; 0.3342 0.5000 0.1901; 0.4989 0.7508 0.1912; 0.3336 0.6652 0.4442; 0.5009 0.9131 0.4529; 0.3300 0.4985 0.6873; 0.5014 0.7437 0.6856; 0.3461 0.6584 0.9317; 0.4966 0.8932 0.9217; 0.6661 0.9991 0.2186; 0.8306 0.2485 0.1909; 0.6695 0.1667 0.4531; 0.8328 0.4163 0.4376; 0.6700 0.9968 0.6933; 0.8378 0.2528 0.6863; 0.6888 0.1723 0.9215; 0.8300 0.4144 0.9406; 0.6655 0.4994 0.1892; 0.8347 0.7494 0.1901; 0.6675 0.6661 0.4369; 0.8366 0.9144 0.4445; 0.6707 0.5016 0.6878; 0.8314 0.7480 0.6857; 0.6692 0.6681 0.9403; 0.8614 0.8991 0.9306"}}, "run_times": ["one phase's search with PET-MAD, and its r²SCAN+rVV10 relaxations in our DFT code, 2 runs (96 atoms): 172 to 367 s each on 8 vCPUs (Intel Xeon).", "r²SCAN+rVV10 relaxations and responses to fields and strains, for 1 phase, in our DFT code (96 atoms): 1,231 s on 16 vCPUs (Intel Xeon).", "the phases relaxed again in r²SCAN, in our DFT code, with steps from PET-MAD (96 atoms): 38 s on 8 vCPUs (Intel Xeon).", "r²SCAN relaxations and responses to fields and strains, for 1 phase, in our DFT code (96 atoms): 654 s on 16 vCPUs (Intel Xeon).", "the phases relaxed again in PBEsol, in our DFT code, with steps from PET-MAD (96 atoms): 52 s on 8 vCPUs (Intel Xeon).", "PBEsol relaxations and responses to fields and strains, for 1 phase, in our DFT code (96 atoms): 220 s on 16 vCPUs (AMD EPYC).", "the phases relaxed again in LDA, in our DFT code, with steps from PET-MAD (96 atoms): 130 s on 8 vCPUs (Intel Xeon).", "LDA relaxations and responses to fields and strains, for 1 phase, in our DFT code (96 atoms): 422 s on 16 vCPUs (AMD EPYC).", "HSE06 relaxations and responses to fields and strains, for 1 phase, in our DFT code (96 atoms): 3,535 s on 16 vCPUs (Intel Xeon)."]}